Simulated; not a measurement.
{"material": "amorphous ZrO₂", "defect": "Ga in place of Zr", "method": "These results are calculated by density functional theory, in the hybrid HSE06 unless a key names another functional. The film is modelled by 6 periodic cells, with no surface, which were chosen from 12 for a low energy and a wide gap. First the learned potential PET-MAD-S 1.6 quenched them from the melt at about 70 K/ps, with springs to keep hot anions from pairing. r²SCAN then aged each by keeping whichever of over 100 local disturbances lowered it, and r²SCAN+rVV10 relaxed it to zero stress. Plain r²SCAN then relaxed its atoms once more. Each site is a random Zr atom of a cell. The film only relaxes about the defect, and isn't melted or annealed with it, so an impurity that was there during growth may be bonded otherwise. Our plane-wave PAW DFT code relaxed each charge at fixed volume and spin, first in r²SCAN (500 eV) from distorted starts and from the neighbouring charges' structures, and then in HSE06 (450 eV) from the best of those, at Γ. Spin–orbit coupling and zero-point motion are left out. Charged cells have Kumagai and Oba's correction, and vertical levels that of Gake et al., both in our own code, with the film's dielectric constants from perturbation theory in r²SCAN, at Γ in one to three of its cells.", "known_error": "In our tests, mostly on vacancies, H and main-group guests in oxides and nitrides, a site's thermodynamic level in HSE06 moved by 0.05 eV in VASP at the same structures (root mean square), by 0.2 in a cell four times as large, and by 0.2 with 60% more starts, which moved a mean of six sites by 0.1. Most hardly moved, and a few by 1 eV or more. Those starts moved HSE06's vertical levels by 0.4 eV, and formation energies in both HSE06 and r²SCAN by 0.2, apart from two sites in Si₃N₄. Where we compared them, HSE06's gaps of such cells lay from about 1.5 eV under measured ones (SiO₂ and AlN) to about 1 over (Nb₂O₅), so whether a level near an edge is in a real film's gap isn't settled.", "check_against_measurements": "In HSE06, eleven vertical levels in amorphous oxides were 0.9 eV from measured absorption, photoemission and detrapping energies (root mean square), which misses our bar of 0.6, though an absorption also has the attraction that these leave out. The error in a change was 1.2 eV, against 2.1 for predicting none. HSE06's thermodynamic levels in two silicate glasses failed against redox potentials in melts: under 80% of pairs were in order, and changes were worse than predicting none. A melt compensates each charge and these cells don't, and the errors follow the defect's charge, by about 1 eV for each unit.", "definitions": "A level is the Fermi level at which two relaxed charges are equal in energy, whatever barrier lies between them. A vertical level keeps the atoms of its first charge, and has no attraction between electron and hole. Each method's edges are its own highest filled and lowest empty levels of the same cell with nothing added. They can be tail states, and they and the film's own traps can lie on the miscoordinated atoms that a fast quench leaves. U is the level at which a charge gains an electron less that at which it loses one. It is given only at sites where every carrier is on or beside the defect, and the spin on the Ga changes in both steps with no bond between anions made or broken, so its mean needn't be the difference of the mean levels. A carrier counts as spread if under about half of it lies in a sphere of 15 atoms' volume. So small a cell can't hold a shallow, hydrogen-like state. A state with no unpaired electron is spin-restricted. Each method has its own state of each charge, which is the lowest that it found, except that one with a spread carrier has to be 0.7 eV lower to count, and one with a carrier trapped elsewhere 0.5 eV. Charges that weren't tried can be lower, as the film itself can trap further carriers. A bond is any contact within 0.45 Å of the covalent radii's sum that no third atom bridges at over 80°. Formation energies have the Fermi level at the method's own valence edge, and exchange atoms with α-Ga and ω-Zr. They leave out what the glass itself gained, where undoing the defect shows a gain. If the Ga held all the change, its formal valence would be the charge plus 4. An atom's spin or share is that in its Voronoi cell.", "charges_tried": ["0", "−1", "−2", "−3"], "site": "6 of 6", "place_angstrom": [0.59, 2.77, 3.28], "bonds_of_the_Zr_that_was_there_in_r2scan": "O at 2.01, O at 2.03, O at 2.07, O at 2.10, O at 2.10, O at 2.36 Å", "the_host_cells_atoms_by_number_of_bonds_in_r2scan": {"O": {"2": 3, "3": 46, "4": 23}, "Zr": {"5": 1, "6": 15, "7": 19, "8": 1}}, "structure_before_relaxing_made_from_the_r2scan_host": {"lattice_angstrom": [[10.994, 0.081, 0.074], [0.081, 10.905, 0.126], [0.074, 0.126, 11.398]], "positions_angstrom": {"O1": [4.86, 6.27, 2.72], "O2": [1.33, 9.78, 9.16], "O3": [1.56, 4.63, 2.19], "O4": [8.63, 9.08, 5.44], "O5": [1.15, 8.59, 0.86], "O6": [3.17, 3.55, 7.18], "O7": [1.29, 1.63, 1.76], "O8": [3.25, 0.79, 4.55], "O9": [8.78, 1.88, 11.35], "O10": [1.94, 6.89, 8.3], "O11": [4.23, 0.2, 7.14], "O12": [4.74, 4.0, 4.58], "O13": [1.36, 8.25, 5.72], "O14": [10.68, 7.02, 3.38], "O15": [9.12, 9.49, 0.29], "O16": [6.85, 5.17, 5.95], "O17": [9.93, 2.84, 2.06], "O18": [4.96, 5.86, 8.53], "O19": [7.55, 9.6, 9.31], "O20": [2.74, 5.62, 5.71], "O21": [7.05, 10.8, 6.62], "O22": [7.15, 7.21, 10.56], "O23": [6.08, 8.7, 4.34], "O24": [2.41, 1.27, 8.63], "O25": [8.53, 10.79, 3.04], "O26": [8.61, 3.41, 7.22], "O27": [5.68, 0.13, 3.44], "O28": [7.58, 5.42, 1.07], "O29": [0.25, 1.06, 4.26], "O30": [7.29, 3.99, 10.38], "O31": [9.87, 10.48, 9.27], "O32": [3.7, 9.11, 5.3], "O33": [3.99, 8.4, 8.26], "O34": [10.1, 6.32, 1.08], "O35": [4.88, 6.81, 5.82], "O36": [9.74, 4.17, 11.08], "O37": [2.22, 6.03, 0.09], "O38": [5.79, 3.35, 7.77], "O39": [5.4, 1.76, 5.48], "O40": [8.26, 4.4, 3.23], "O41": [3.13, 10.69, 11.05], "O42": [10.56, 3.95, 4.82], "O43": [4.65, 7.76, 10.76], "O44": [3.84, 3.52, 2.21], "O45": [0.65, 4.57, 8.17], "O46": [1.56, 3.14, 10.99], "O47": [7.77, 1.54, 8.84], "O48": [0.28, 0.12, 0.01], "O49": [0.97, 2.34, 6.91], "O50": [8.19, 2.13, 5.07], "O51": [9.76, 0.25, 6.69], "O52": [10.43, 7.45, 10.1], "O53": [6.68, 10.76, 0.66], "O54": [9.17, 5.47, 8.89], "O55": [4.88, 5.27, 11.4], "O56": [10.93, 6.08, 6.26], "O57": [7.51, 7.74, 2.2], "O58": [3.2, 4.48, 9.71], "O59": [2.13, 3.36, 4.54], "O60": [9.99, 8.19, 7.39], "O61": [2.49, 6.91, 3.2], "O62": [8.65, 6.5, 4.8], "O63": [4.62, 2.54, 10.69], "O64": [10.85, 9.64, 4.29], "O65": [10.77, 2.22, 9.39], "O66": [2.59, 9.57, 2.97], "O67": [6.43, 2.47, 2.07], "O68": [5.2, 10.3, 9.78], "O69": [3.85, 0.82, 1.68], "O70": [1.78, 10.8, 6.7], "O71": [5.13, 8.7, 1.71], "O72": [6.96, 8.06, 7.41], "Zr73": [1.81, 3.17, 8.94], "Zr74": [4.86, 4.76, 6.45], "Zr75": [8.81, 6.31, 2.68], "Zr76": [10.78, 2.15, 0.3], "Zr77": [8.27, 11.0, 10.63], "Zr78": [2.06, 10.68, 1.35], "Zr79": [8.59, 9.63, 7.56], "Zr80": [4.85, 0.69, 11.36], "Zr81": [5.99, 8.37, 9.26], "Zr82": [1.09, 4.3, 6.12], "Zr83": [8.92, 3.3, 9.26], "Zr84": [1.01, 6.73, 1.73], "Zr85": [5.31, 10.55, 5.5], "Zr86": [2.97, 1.64, 6.38], "Zr87": [1.74, 10.13, 4.79], "Zr88": [10.83, 6.56, 8.28], "Zr89": [9.38, 0.24, 4.6], "Zr90": [4.16, 8.17, 3.35], "Zr91": [8.58, 4.17, 5.24], "Zr92": [4.9, 2.08, 3.3], "Zr93": [6.91, 7.29, 5.61], "Zr94": [7.09, 1.93, 6.89], "Zr95": [8.93, 6.11, 10.81], "Zr96": [6.99, 9.75, 2.47], "Zr97": [0.28, 0.51, 7.99], "Zr98": [10.95, 9.33, 10.79], "Zr99": [10.35, 7.87, 5.25], "Zr100": [8.01, 3.36, 1.32], "Zr101": [3.33, 10.3, 8.94], "Zr102": [2.94, 4.11, 0.49], "Zr103": [3.01, 7.53, 6.56], "Zr104": [3.26, 4.99, 3.58], "Zr105": [5.44, 4.09, 9.67], "Zr106": [3.37, 6.56, 9.74], "Zr107": [5.81, 6.78, 0.9], "Ga108": [0.59, 2.77, 3.28]}}, "gap_in_hse06_ev": 5.24, "gap_in_r2scan_ev": 4.07, "levels": [{"charges": "0/−1", "above_valence_edge_in_hse06_ev": 0.85, "below_conduction_edge_in_hse06_ev": 4.39, "above_valence_edge_in_r2scan_ev": 0.23, "notes_on_hse06": ["Here the spin changes on the atoms beside the Ga, and hardly on the Ga itself."]}, {"charges": "−1/−2", "above_valence_edge_in_hse06_ev": 4.7, "below_conduction_edge_in_hse06_ev": 0.54, "above_valence_edge_in_r2scan_ev": 3.81, "notes_on_hse06": ["Here a carrier lies mainly on the film's atoms beyond the defect's first neighbours at charge −2, in a trap that the film has anyway or that the defect made."]}, {"charges": "−2/−3", "above_valence_edge_in_hse06_ev": 4.79, "below_conduction_edge_in_hse06_ev": 0.45, "above_valence_edge_in_r2scan_ev": 3.95, "notes_on_hse06": ["Here a carrier lies mainly on the film's atoms beyond the defect's first neighbours at charge −2 and −3, in a trap that the film has anyway or that the defect made."]}], "vertical_levels": [{"from_charge": "0", "to_charge": "−1", "above_valence_edge_in_hse06_ev": 2.45, "below_conduction_edge_in_hse06_ev": 2.79}], "states_in_hse06": [{"charge": "0", "unpaired_electrons": 1, "carriers": "on or beside the defect", "lowest_of_the_charges_tried_at_fermi_levels": "below 0.85 eV", "formation_energy_in_r2scan_ev": 7.08, "bonds_of_the_added_Ga": "O at 1.92, O at 1.92, O at 1.95, O at 1.96, O at 1.97 Å", "atoms_with_most_spin": [{"atom": "O29", "spin": 0.81, "from_the_added_atom_angstrom": 2.0, "bonds": "Ga at 1.95, Zr at 2.21, Zr at 2.51 Å"}, {"atom": "O64", "spin": 0.12, "from_the_added_atom_angstrom": 4.0, "bonds": "Zr at 2.05, Zr at 2.13, Zr at 2.18 Å"}], "unpaired_electrons_tried_in_either_method": [1], "starts": {"HSE06": 3, "r²SCAN": 8}, "largest_force_ev_per_angstrom": 0.035, "relaxed_positions_of_atoms_that_moved_over_0.15_angstrom": {"O3": [1.64, 4.81, 2.02], "O7": [1.13, 1.56, 1.99], "O21": [7.19, 10.84, 6.5], "O29": [0.1, 1.11, 4.44], "O30": [7.32, 4.1, 10.25], "O37": [2.2, 6.14, -0.02], "O59": [1.94, 3.44, 4.3], "O63": [4.76, 2.46, 10.57], "O64": [10.86, 9.82, 4.37], "Zr89": [9.14, 0.18, 4.73], "Ga108": [0.43, 2.7, 3.36]}}, {"charge": "−1", "unpaired_electrons": 0, "lowest_of_the_charges_tried_at_fermi_levels": "above 0.85 eV and below 4.70 eV", "formation_energy_in_r2scan_ev": 7.3, "correction_included_in_hse06_ev": 0.21, "bonds_of_the_added_Ga": "O at 1.86, O at 1.94, O at 1.94, O at 1.99, O at 2.01 Å", "unpaired_electrons_tried_in_either_method": [0], "starts": {"HSE06": 1, "r²SCAN": 8}, "largest_force_ev_per_angstrom": 0.015, "relaxed_positions_of_atoms_that_moved_over_0.15_angstrom": {"O3": [1.67, 4.84, 2.02], "O30": [7.32, 4.14, 10.23], "O37": [2.2, 6.15, -0.04], "O59": [1.96, 3.42, 4.32], "O63": [4.8, 2.44, 10.55], "Ga108": [0.46, 2.58, 3.42]}}, {"charge": "−2", "unpaired_electrons": 1, "carriers": "some trapped elsewhere in the film", "lowest_of_the_charges_tried_at_fermi_levels": "above 4.70 eV and below 4.79 eV", "formation_energy_in_r2scan_ev": 11.11, "correction_included_in_hse06_ev": 0.54, "bonds_of_the_added_Ga": "O at 1.85, O at 1.93, O at 1.94, O at 2.00, O at 2.00 Å", "atoms_with_most_spin": [{"atom": "Zr74", "spin": 0.32, "from_the_added_atom_angstrom": 5.7, "bonds": "O at 2.08, O at 2.13, O at 2.16, O at 2.17, O at 2.19, O at 2.45, O at 2.53 Å"}, {"atom": "Zr103", "spin": 0.26, "from_the_added_atom_angstrom": 6.4, "bonds": "O at 2.02, O at 2.12, O at 2.15, O at 2.15, O at 2.17, O at 2.18 Å"}], "other_minima": [{"uncorrected_energy_over_this_in_hse06_ev": 0.33, "unpaired_electrons": 1}], "unpaired_electrons_tried_in_either_method": [1], "starts": {"HSE06": 3, "r²SCAN": 12}, "largest_force_ev_per_angstrom": 0.02, "relaxed_positions_of_atoms_that_moved_over_0.15_angstrom": {"O3": [1.68, 4.82, 1.99], "O18": [5.22, 5.93, 8.67], "O20": [2.62, 5.59, 5.57], "O37": [2.23, 6.12, -0.06], "O42": [10.5, 3.78, 4.82], "O56": [10.81, 5.99, 6.24], "O59": [1.94, 3.38, 4.3], "O63": [4.77, 2.48, 10.62], "Ga108": [0.45, 2.55, 3.41]}}, {"charge": "−3", "unpaired_electrons": 0, "carriers": "some trapped elsewhere in the film", "lowest_of_the_charges_tried_at_fermi_levels": "above 4.79 eV", "formation_energy_in_r2scan_ev": 15.06, "correction_included_in_hse06_ev": 1.02, "bonds_of_the_added_Ga": "O at 1.85, O at 1.92, O at 1.94, O at 1.99, O at 2.00 Å", "trapped_pairs": [{"what": "a pair of electrons", "mainly_on": [{"atom": "Zr74", "share": 0.26, "from_the_added_atom_angstrom": 5.8, "bonds": "O at 2.14, O at 2.14, O at 2.22, O at 2.23, O at 2.24, O at 2.40, O at 2.48 Å"}, {"atom": "Zr103", "share": 0.23, "from_the_added_atom_angstrom": 6.3, "bonds": "O at 2.06, O at 2.13, O at 2.15, O at 2.17, O at 2.18, O at 2.20 Å"}, {"atom": "Zr106", "share": 0.15, "from_the_added_atom_angstrom": 7.2, "bonds": "O at 2.08, O at 2.09, O at 2.11, O at 2.14, O at 2.18, O at 2.27, O at 2.84 Å"}]}], "other_minima": [{"uncorrected_energy_over_this_in_hse06_ev": 0.14, "unpaired_electrons": 2}, {"uncorrected_energy_over_this_in_hse06_ev": 0.69, "unpaired_electrons": 0, "carriers": "on or beside the defect"}], "unpaired_electrons_tried_in_either_method": [0, 2], "starts": {"HSE06": 3, "r²SCAN": 21}, "largest_force_ev_per_angstrom": 0.013, "relaxed_positions_of_atoms_that_moved_over_0.15_angstrom": {"O3": [1.68, 4.81, 2.01], "O10": [1.79, 7.06, 8.33], "O18": [5.32, 5.88, 8.67], "O20": [2.56, 5.59, 5.56], "O35": [4.8, 6.78, 5.64], "O37": [2.22, 6.09, -0.09], "O42": [10.48, 3.77, 4.82], "O50": [8.07, 2.2, 5.12], "O54": [9.28, 5.39, 8.96], "O56": [10.74, 5.96, 6.24], "O58": [3.33, 4.43, 9.63], "O59": [1.93, 3.37, 4.32], "O63": [4.83, 2.41, 10.62], "Zr74": [4.69, 4.87, 6.59], "Zr106": [3.44, 6.52, 9.47], "Ga108": [0.44, 2.55, 3.42]}}]}